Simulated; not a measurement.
{"formula": "InRu2O6", "space_group": "P-3m1", "property": "surface energy and work function", "of": {"face": "(1 0 -1 0)", "termination": "half a plane of O, with half a plane of O at 0.19 Å, half a plane of InRu2 at 0.96 Å, half a plane of O at 1.73 Å, half a plane of O at 1.93 Å and 2 O at 2.65 Å beneath it as cut"}, "method": {"name": "r²SCAN on a slab", "program": "dft", "known_error": "In our r²SCAN tests on four faces of Fe and Ni, work functions were 0.25 to 1.0 eV too low, and Fe's mean surface energy matched measurement; other magnets' are untested."}, "notes": ["The slab was started in the crystal's magnetic order, and no other was tried at the face.", "The surface stress is rough: in our test on one face of a metal, it went from 0.8 to 1.9 N/m with the mesh and the thickness.", "The moments are sizes, for each element's outermost atoms, however deep those lie. Each is within a sphere whose radius is about 0.4 of its atom's shortest bond, so a change in that bond at the face changes the value by that alone.", "The cut isn't flat, but goes round some atoms.", "The cut breaks 9.3 Ru–O (1.98 to 1.99 Å) and 4.7 In–O (2.14 to 2.16 Å) bonds per nm², for the two new faces together.", "The slab is bare and stoichiometric. A learned potential (PET-OMat) chose its cut and starting positions, from which r²SCAN relaxed it. A reconstruction may have been missed, and no other thickness was tried.", "The remaining notes are on the crystal's structure and ground state.", "Without a U, r²SCAN can turn an insulating oxide or halide with moments into a metal.", "r²SCAN can give a metal moments that are too large, or that the real one lacks, and can choose the wrong order."], "caution": "The crystal's structure or ground state is in some doubt; see the notes after the results.", "structure": {"cell": {"a": 8.752, "c": 4.908}, "sites": [["In", "1a", 0, 0, 0], ["In", "2d", "1/3", "2/3", 0.4813], ["Ru", "6g", 0.3581, 0, 0], ["O", "6i", 0.127, 0.873, 0.8086], ["O", "6i", 0.2228, 0.7772, 0.2052], ["O", "6i", 0.4492, 0.5508, 0.7385]], "relaxed_in": "r²SCAN", "starting_structure": "a calculated one from the Alexandria database", "slab": {"atoms": 108, "thickness_A": 15.2, "surface_cell": {"a": 8.75, "b": 9.82, "gamma": 90.0}}}, "values": {"surface_energy_J_per_m2": 1.29, "work_function_eV": 5.78, "tensile_surface_stress_averaged_over_directions_N_per_m": 0.5, "outer_atoms_move_out_from_slab_middle_A": {"O": 0.06}, "moment_within_spheres_of_topmost_atoms_μB": {"Ru": {"least": 0.25, "greatest": 0.73}}, "their_moment_within_spheres_in_the_crystal_μB": {"Ru": 0.64}}, "ground_state": {"method": "r²SCAN", "program": "dft", "energy_above_hull_meV_per_atom": 78, "magnetic_order": "antiferromagnetic"}, "notes_on_the_results": {"notes": ["The remaining notes are on the crystal's structure and ground state.", "The ground state leaves out spin–orbit coupling, which is strong on Ru, and can change or remove the moments, and with them the order and any gap."]}, "run_times": {"this_property": ["The learned potential PET-OMat, first guess at the structure, which DFT may not use (54 atoms): 9 s on 4 vCPUs (Intel Xeon).", "The learned potential PET-OMat, screening and relaxations of candidate slabs, 6 runs: from 11 s (at most 96 atoms) to 6.7 min (at most 155 atoms, 4 faces) on 16 vCPUs (AMD EPYC), summing to 15 min.", "r²SCAN relaxation in a fixed cell, 4 runs (108 atoms, spin-polarised, cell with vacuum): from 1.9 min (25 k-points, 6 steps) to 10 min (20 k-points, 11 steps) on 16 vCPUs (AMD EPYC), summing to 21 min.", "r²SCAN single point, 7 runs (spin-polarised): from 49 s (54 atoms, 7×7×7 k-mesh) to 8.7 min (108 atoms, 42 k-points, cell with vacuum) on 16 vCPUs (AMD EPYC), summing to 30 min.", "Together these used 18 vCPU-hours.", "These runs were for 4 cuts of its faces together."]}}